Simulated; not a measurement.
{"film": "amorphous SiOₓ with x = 1.5", "guest": "Ta", "charge": "+1", "method": "Plane-wave PAW DFT in our DFT code, at Γ, in fixed periodic cells with one added atom of the guest. Many starts were proposed by a learned potential, and r²SCAN found every structure here, with a cutoff of 330 eV, coarse grids and a held total spin. Energies are single points at those structures, with a free spin and the program's search for lower electronic states, in r²SCAN, r²SCAN+rVV10 and PBEsol at 570 eV, and in HSE06 and DD-PBE0 at 510 eV. (The cutoffs are smooth, and the program's warnings quote their upper ends, 10% higher.) Another method may prefer another site, spin or path than r²SCAN's. DD-PBE0 is PBE0 with 1/ε∞ of exact exchange, here 0.39. A full shell with a wide gap was tested for a magnetic state only in r²SCAN. There is no spin–orbit coupling, and no thermal or zero-point term. A cell's highest filled and lowest empty Kohn–Sham levels are given where they lie at the guest, shifted for its images, which can put them outside the gap.", "cells": "The film is modelled by 5 periodic cells, with no surface, which were chosen from 12 for a low energy and a wide gap. Each was built from chosen groups, with no dangling bond, by Wooten, Winer and Weaire's bond switching on our own rough springs, at a chosen 2.2 g/cm³, so its chemistry is assumed, and a deposited film has more defects. The learned potential PET-MAD-S 1.6 then relaxed each, with or without a brief anneal, and kept whichever of 60 or more local disturbances lowered it, and r²SCAN+rVV10 relaxed it to zero stress. This record uses 2 of them.", "check_against_measurements": "This film and charge haven't been checked. In the method's main check, which it missed, singly charged ions' barriers in SiO₂ and As₂Se₃ were about a quarter too low. Six looser comparisons were from 56% too low to 31% too high, and four disputed or doubtful measurements were missed by factors of 2 to 9.", "known_errors": "Cells' barriers scatter by a median 21% of their mean. A missed chain leaves a barrier too high, and a missed site too low. Searched twice as hard from another seed, 11 barriers under 2.8 eV moved by a mean of 7% (37% at worst). Higher ones are usually too high: 11 moved by a mean of 12% (39% at worst), mostly downwards. The RPA, at r²SCAN's structures, differed from 113 full shells' barriers by a mean of 4%, and VASP's r²SCAN from 14 barriers by 1%. In cells four times as large, 9 barriers at charge +1 moved by a mean of 1.4%, and 3 other saddles weren't found again. Real films have rarer and deeper traps, and other defects, than a few small cells do.", "film_alone": {"atoms_in_a_cell": {"Si": 44, "O": 66}, "density_g_per_cm3": 2.22, "r²SCAN_permittivity_at_Γ_as_a_median_of_three_cells": {"static": 4.45, "optical": 2.58}, "gap_at_Γ_eV": {"r²SCAN": 3.25, "r²SCAN+rVV10": 3.2, "PBEsol": 2.83, "HSE06": 4.02, "DD-PBE0": 5.84}}, "definitions": "A cell's barrier is the highest top on the lowest chain of hops found that takes the guest from its lowest site to a site at least 10 Å away, and counts from the lowest site. The search, in r²SCAN, pulled the guest from the low sites in many directions, ran elastic bands between some of them, converged the saddles that mattered, and relaxed to both sides of each. The other methods were run only at the first site and r²SCAN's one or two highest tops, so they can miss their own highest. It's that atom's own barrier, with no field and no other defect. The charge is the whole cell's, and the barrier has no correction for its images. The film's strain energy is that of its atoms as they stand, with the guest taken away, over the untouched film. Its lasting change compares the last site with the first, each emptied and relaxed. Two of the film's atoms count as bonded up to 0.33 Å over their covalent radii's sum, unless both are Si, Ge, B or P and they share two or more N, O or C neighbours. A bond is listed as broken or made only if their distance also changes by over 0.5 Å, and a metal's contacts with metals, Si or Ge aren't listed.", "this_charge's_mean_energy_over_the_stablest_at_mid-gap_eV": {"r²SCAN": 0.55, "HSE06": 0.45}, "mean_barrier_eV": {"r²SCAN": 2.76, "r²SCAN+rVV10": 2.76, "PBEsol": 2.74, "HSE06": 2.78, "DD-PBE0": 2.97}, "methods_spread_percent_of_r²SCAN's": 8, "methods_agree_on_the_cells'_order": true, "rates": {"about": "log₁₀ of the rate a second of such a move, from each method's mean barrier, with an assumed prefactor of 10¹³ a second, no field, and the film and the charge unchanged. An error of 0.2 eV is 1.5 powers of ten at 400 °C.", "100 °C": {"r²SCAN": -24.3, "r²SCAN+rVV10": -24.3, "PBEsol": -24.0, "HSE06": -24.5, "DD-PBE0": -27.1, "r²SCAN's_slowest_and_fastest_cells": [-28.9, -19.6]}, "400 °C": {"r²SCAN": -7.7, "r²SCAN+rVV10": -7.7, "PBEsol": -7.5, "HSE06": -7.8, "DD-PBE0": -9.2, "r²SCAN's_slowest_and_fastest_cells": [-10.2, -5.1]}}, "by_cell": {"cell 1": {"search": "6 paths that a learned potential proposed, 233 pulls (85 of them drawing together atoms of the film that had lost a bond) and 3 bands met 183 sites and 38 converged saddles, in 12,719 force calls, of which the last 3,877 gained little or nothing.", "barrier_eV": {"r²SCAN": 2.41, "r²SCAN+rVV10": 2.41, "PBEsol": 2.57, "HSE06": 2.44, "DD-PBE0": 2.57}, "r²SCAN": {"lowest_site": {"film's_bonds_changed": {"broken": {"Si–O": 2}}, "neighbours_Å": "O 1.69, O 2.20, O 2.30, Si 2.69, Si 2.70", "cell's_moment_μB": 0, "highest_filled_level": {"over_the_film's_valence_edge_eV": -0.2, "share_on_the_guest": 0.23}, "lowest_empty_level": {"over_the_film's_valence_edge_eV": 1.33, "share_on_the_guest": 0.55}, "film's_strain_energy_eV": 8.94, "atoms_within_3.6_Å_of_the_guest_xyz": "O 0.17 -1.08 1.29; O -0.94 1.63 1.14; O -0.94 -1.52 -1.44; Si 2.42 1.06 0.50; Si 2.08 -1.12 -1.31; O -2.80 -1.11 0.17; Si 0.36 -2.07 -2.45; Si -2.20 -2.36 -0.67; O -0.74 2.66 -1.81; Si 0.04 2.48 2.32; Si -2.69 1.85 1.10"}, "highest_top": {"distance_from_the_lowest_site_Å": 2.9, "film's_bonds_changed_since_then": {"broken": {"Si–O": 1}}, "neighbours_Å": "O 1.70, O 1.86, O 2.25, Si 2.62", "cell's_moment_μB": 0, "lowest_empty_level": {"over_the_film's_valence_edge_eV": 1.1, "share_on_the_guest": 0.6}, "film's_strain_energy_eV": 12.86, "atoms_within_3.6_Å_of_the_guest_xyz": "O 1.64 -0.31 0.30; O -0.62 -1.73 -0.28; O -0.10 2.17 0.55; Si -0.95 -0.30 2.42; Si -0.04 1.82 2.25; Si 0.43 -3.01 -0.29; O 1.94 2.35 -1.04; O 1.54 1.50 2.46; O 1.52 -2.55 -1.37; O -3.35 0.17 0.57; Si 0.88 3.30 -0.27"}, "hops": [{"top_eV": 1.95, "neighbours_at_the_top_Å": "O 1.70, O 1.94, O 2.07, Si 2.58, O 2.76", "next_site_eV": 1.75, "neighbours_there_Å": "O 1.71, O 1.86, O 2.04, Si 2.61", "guest_moves_Å": 1.4, "film's_largest_move_Å": 1.3}, {"top_eV": 2.41, "neighbours_at_the_top_Å": "O 1.70, O 1.86, O 2.25, Si 2.62", "next_site_eV": 1.59, "neighbours_there_Å": "O 1.70, O 2.13, O 2.17, O 2.33", "guest_moves_Å": 3.5, "film's_largest_move_Å": 4.9, "lesser_sites_passed": 1}, {"top_eV": 2.37, "neighbours_at_the_top_Å": "O 1.70, O 2.38, O 2.39, O 2.55, O 2.59, O 2.65", "next_site_eV": 1.23, "neighbours_there_Å": "O 1.72, O 2.09, O 2.17, O 2.50", "guest_moves_Å": 2.6, "film's_largest_move_Å": 2.4}, {"top_eV": 1.75, "neighbours_at_the_top_Å": "O 1.70, O 2.07, O 2.29, O 2.29", "next_site_eV": 1.74, "neighbours_there_Å": "O 1.70, O 2.10, O 2.16, O 2.36", "guest_moves_Å": 0.8, "film's_largest_move_Å": 3.0}, {"top_eV": 2.13, "neighbours_at_the_top_Å": "O 1.70, O 2.23, O 2.43, O 2.48, O 2.58", "next_site_eV": 0.96, "neighbours_there_Å": "O 1.80, O 2.10, O 2.23, O 2.30, O 2.75", "guest_moves_Å": 4.1, "film's_largest_move_Å": 2.9, "lesser_sites_passed": 2}, {"top_eV": 1.85, "neighbours_at_the_top_Å": "O 1.88, O 1.92, O 2.27, Si 2.48, O 2.56", "next_site_eV": 1.78, "neighbours_there_Å": "O 1.91, O 1.94, O 2.36, O 2.44, Si 2.44, Si 3.17", "guest_moves_Å": 1.5, "film's_largest_move_Å": 0.9}], "film's_bonds_changed_at_the_end": {"broken": {"Si–O": 2}, "made": {"Si–O": 2}}, "lasting_change_in_the_film_eV": -0.62}}, "cell 2": {"search": "7 paths that a learned potential proposed, 416 pulls (142 of them drawing together atoms of the film that had lost a bond) and 9 bands met 237 sites and 51 converged saddles, in 21,027 force calls, of which the last 7,422 gained little or nothing.", "barrier_eV": {"r²SCAN": 3.1, "r²SCAN+rVV10": 3.1, "PBEsol": 2.9, "HSE06": 3.12, "DD-PBE0": 3.37}, "r²SCAN": {"lowest_site": {"film's_bonds_changed": {"broken": {"Si–O": 2}}, "neighbours_Å": "O 1.83, O 1.84, O 2.04, Si 2.57, Si 2.83", "cell's_moment_μB": 0, "lowest_empty_level": {"over_the_film's_valence_edge_eV": 0.82, "share_on_the_guest": 0.49}, "film's_strain_energy_eV": 10.61, "atoms_within_3.6_Å_of_the_guest_xyz": "O 0.60 1.24 1.21; O 1.00 -1.54 0.05; O -0.13 0.94 -1.81; Si -1.93 -0.68 1.56; Si -2.70 -0.59 -0.58; Si -1.44 -0.04 -2.62; O -0.51 -1.35 -3.01; Si 1.20 1.70 2.71; Si 2.33 -2.50 0.34; Si 0.65 2.29 -2.49; O 0.95 3.24 -1.24"}, "highest_top": {"distance_from_the_lowest_site_Å": 6.1, "film's_bonds_changed_since_then": {"broken": {"Si–Si": 1, "Si–O": 1}, "made": {"Si–O": 1, "Si–Si": 1}}, "neighbours_Å": "O 1.71, O 2.16, O 2.29, Si 2.59, O 2.79", "cell's_moment_μB": 0.0, "guest's_Hirshfeld_moment_μB": 0.06, "lowest_empty_level": {"over_the_film's_valence_edge_eV": 0.28, "share_on_the_guest": 0.63}, "film's_strain_energy_eV": 10.52, "atoms_within_3.6_Å_of_the_guest_xyz": "O 0.00 0.49 1.64; O 0.44 -2.12 0.08; O 1.12 -0.77 -1.85; Si -2.15 1.03 -1.01; Si 0.42 0.69 -2.58; O 0.23 2.77 0.24; Si 0.44 -2.24 -1.63; O -1.12 -2.15 -1.96; Si -1.22 3.16 -0.45; O -3.48 0.56 -0.17"}, "hops": [{"top_eV": 2.39, "neighbours_at_the_top_Å": "O 1.89, O 2.08, O 2.19, O 2.43, Si 2.49, Si 2.67", "next_site_eV": 0.86, "neighbours_there_Å": "O 1.84, O 2.10, O 2.15, Si 2.60, O 2.62", "guest_moves_Å": 1.5, "film's_largest_move_Å": 1.8, "lesser_sites_passed": 2}, {"top_eV": 2.87, "neighbours_at_the_top_Å": "O 1.85, O 2.14, O 2.21, O 2.21, O 2.33", "next_site_eV": 2.12, "neighbours_there_Å": "O 1.72, O 2.11, O 2.15, O 2.32, O 2.54, O 2.67", "guest_moves_Å": 2.2, "film's_largest_move_Å": 2.6, "lesser_sites_passed": 1}, {"top_eV": 3.1, "neighbours_at_the_top_Å": "O 1.71, O 2.16, O 2.29, Si 2.59, O 2.79", "next_site_eV": 2.21, "neighbours_there_Å": "O 1.71, O 2.19, O 2.31, O 2.34, Si 2.48, Si 2.67", "guest_moves_Å": 4.1, "film's_largest_move_Å": 3.8, "lesser_sites_passed": 5}, {"top_eV": 3.04, "top_is": "the highest point of a pull or a band, as no saddle converged", "neighbours_at_the_top_Å": "O 1.70, O 2.20, O 2.23, O 2.35, Si 2.58, Si 3.40", "next_site_eV": 1.13, "neighbours_there_Å": "O 1.70, O 1.85, O 2.24, O 2.29, Si 2.65, O 2.75", "guest_moves_Å": 0.5, "film's_largest_move_Å": 1.5, "lesser_sites_passed": 1}, {"top_eV": 2.28, "neighbours_at_the_top_Å": "O 1.73, O 1.87, O 2.16, O 2.27, O 2.72, Si 2.75", "next_site_eV": 1.61, "neighbours_there_Å": "O 1.70, O 1.96, O 2.26, O 2.26, O 2.40, Si 2.65", "guest_moves_Å": 1.8, "film's_largest_move_Å": 0.7, "lesser_sites_passed": 1}, {"top_eV": 2.7, "neighbours_at_the_top_Å": "O 1.72, O 2.08, O 2.35, O 2.39, O 2.80", "next_site_eV": 2.47, "neighbours_there_Å": "O 1.71, O 2.08, O 2.19, O 2.39, O 2.40", "guest_moves_Å": 4.1, "film's_largest_move_Å": 4.7, "lesser_sites_passed": 4}], "film's_bonds_changed_at_the_end": {"broken": {"Si–O": 1}, "made": {"Si–O": 1, "Si–Si": 1}}, "lasting_change_in_the_film_eV": -0.26}}}, "doubts": ["Some of these results are doubtful; see the notes after them."], "notes_on_the_results": {"doubts": ["In cell 1 the single points put the barrier far from the search's own, so an electronic state probably differs."]}, "run_times": ["further relaxations at one charge, in r²SCAN at the searches' cutoff, in our DFT code, 2 runs (111 atoms): 126 to 127 s each on one H100.", "a stretch of the search for hops, in r²SCAN at the searches' cutoff, in our DFT code, 4 runs (111 atoms): 323 to 1,585 s each on one H100.", "searches for saddles and their ends with a learned potential, and not DFT, 4 runs (111 atoms): 584 to 686 s each on one shared H100.", "saddles from proposed paths, in r²SCAN at the searches' cutoff, in our DFT code, 2 runs (111 atoms): 262 to 284 s each on one H100.", "single points in r²SCAN, with the search for lower states, in our DFT code, 8 runs (110 to 111 atoms): 48 to 1,487 s each on 8 vCPUs (AMD EPYC 9755).", "single points in r²SCAN, then r²SCAN+rVV10, then PBEsol, with the search for lower states, in our DFT code, 6 runs (111 atoms): 298 to 1,046 s each on 8 vCPUs (AMD EPYC 9755).", "single points in HSE06, then DD-PBE0, with the search for lower states, in our DFT code, 5 runs (111 atoms): 1,062 to 1,687 s each on 16 vCPUs (Intel Xeon 6975P-C).", "relaxations of the film with the guest taken out, in r²SCAN at the searches' cutoff, in our DFT code, 2 runs (110 atoms): 481 to 496 s each on 4 vCPUs (AMD EPYC 9755).", "single points in HSE06, then DD-PBE0, with the search for lower states, in our DFT code (111 atoms): 37 s on one H100."]}